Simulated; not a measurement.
{"conductor": "Ta (bcc)", "boundary": "Σ3 (110)/(114)[1-10] asymmetric tilt boundary", "disorientation_deg": 60.0, "series": ["The resistance of grain boundaries in Ta (bcc): the misorientation of the (111) twin, on other planes through [1-10]", "The resistance of the Σ3 (110)/(114)[1-10] asymmetric tilt boundary in cubic conductors"], "method": "Landauer transmission at zero bias between two semi-infinite perfect crystals, from plane-wave PAW DFT in our DFT code, in r²SCAN, PBEsol, LAK (the meta-GGA of Lebeda, Aschebrock and Kümmel) and PBEsol+SOC (with spin–orbit coupling), all on one structure. The junction's potential comes from a slab of 191 atoms, with about 15 Å or more of each crystal, k-points that span 38 Å or more, a Gaussian smearing of 0.1 eV and no search for lower electronic states. Each crystal's potential comes from a bulk run of its own. The plane waves fade out smoothly around 330 eV in r²SCAN, 300 eV in PBEsol, 570 eV in LAK and 300 eV in PBEsol+SOC. The conductance per area, G, is averaged over the electrons' energies at 300 K, with the atoms at rest, and is summed over 318 inequivalent k-points in r²SCAN, which the program refined. With G₁ and G₂ the perfect crystals' ballistic conductances, the specific resistance is 1/G − (1/G₁ + 1/G₂)/2, a formula that takes the arriving electrons' directions to be randomised. 1 fΩ m² is 10⁻¹⁵ Ω m². In r²SCAN, PBEsol, LAK and PBEsol+SOC we left out the program's second self-consistent run, at 300 K and on refined k-points.", "structure_found_by": "The clean boundary is flat, ordered and at 0 K. 9,142 trials on interatomic potentials, ranked by the learned potential PET-MAD, proposed its forms. r²SCAN relaxed the best in a periodic bicrystal, whose boundaries are about 14 Å apart, and this is the lowest that ended soundly, or the simplest that ties with it. It was then set between two perfect crystals at r²SCAN's lattice, which were held at the offset of that bicrystal's grains, and r²SCAN relaxed the 21 Å between them again, in a slab with about 7 Å or more of each.", "tests": "On 15 ordered grain boundaries in 11 conductors, 25 Å of each crystal in the slab changed the resistance by at most 0.5%. Relaxing a region about 10 Å thicker around each of those boundaries changed its resistance by at most 2%. As a second code, SIESTA with TBtrans repeated 200 of our smaller ordered boundaries in PBEsol, on the same structures and by the same formula. Of those, 95 had a guest, and 183 were drawn at random. It gave no result on 2 more. Our DFT code's whole resistance differed from SIESTA's by a median 1.3%, and by at most 20%.", "lab_check": "This method missed its lab check. As a share of what measured polycrystals show for each boundary crossed, which is itself uncertain by up to twofold, the median resistance of clean coincidence boundaries was about 90% in Al, 20% in Cu and 20% in Ni. Against less certain measurements it was about 50% in Au and 80% in Mo. Aluminium's coherent twin resisted 9 times as much as in its one measurement, in each of two programs. Earlier studies by this method missed too, as real boundaries in bulk metals resisted more than the calculated ones.", "doubts": ["Some of these results are doubtful; see the notes after them."], "results": {"r²SCAN": {"specific_resistance_fOhm_m2": 1.23, "conductance_per_fOhm_m2": 0.5535, "perfect_crystal's_ballistic_conductance_per_fOhm_m2": {"lower grain": 1.71, "upper grain": 1.75}, "percent_of_channels_reflected": {"lower grain": 67.6, "upper grain": 68.5}, "percent_that_must_reflect_for_want_of_a_channel_at_the_same_wavevector_of_this_cell": {"lower grain": 8.0, "upper grain": 10.0}, "program's_estimate_of_the_k_sum's_error_in_the_conductance_percent": 0.5}, "PBEsol": {"specific_resistance_fOhm_m2": 1.12, "conductance_per_fOhm_m2": 0.5935, "perfect_crystal's_ballistic_conductance_per_fOhm_m2": {"lower grain": 1.75, "upper grain": 1.81}, "percent_of_channels_reflected": {"lower grain": 66.2, "upper grain": 67.2}, "percent_that_must_reflect_for_want_of_a_channel_at_the_same_wavevector_of_this_cell": {"lower grain": 8.0, "upper grain": 10.0}, "program's_estimate_of_the_k_sum's_error_in_the_conductance_percent": 0.5}, "LAK": {"specific_resistance_fOhm_m2": 1.39, "conductance_per_fOhm_m2": 0.5013, "perfect_crystal's_ballistic_conductance_per_fOhm_m2": {"lower grain": 1.63, "upper grain": 1.66}, "percent_of_channels_reflected": {"lower grain": 69.3, "upper grain": 69.9}, "percent_that_must_reflect_for_want_of_a_channel_at_the_same_wavevector_of_this_cell": {"lower grain": 8.0, "upper grain": 10.0}, "program's_estimate_of_the_k_sum's_error_in_the_conductance_percent": 0.5}, "PBEsol+SOC": {"specific_resistance_fOhm_m2": 1.14, "conductance_per_fOhm_m2": 0.5879, "perfect_crystal's_ballistic_conductance_per_fOhm_m2": {"lower grain": 1.74, "upper grain": 1.8}, "percent_of_channels_reflected": {"lower grain": 66.3, "upper grain": 67.3}, "percent_that_must_reflect_for_want_of_a_channel_at_the_same_wavevector_of_this_cell": {"lower grain": 8.0, "upper grain": 11.0}, "program's_estimate_of_the_k_sum's_error_in_the_conductance_percent": 0.5}}, "range_across_methods_as_percent_of_their_mean": 21.7, "resistivity_that_one_such_boundary_across_a_line_every_10_nm_would_add_uOhm_cm": {"r²SCAN": 12.3, "PBEsol": 11.2, "LAK": 13.9, "PBEsol+SOC": 11.4}, "copper_calculated_likewise": {"boundary": "Σ5 (210)[001] symmetric tilt boundary", "specific_resistance_fOhm_m2": {"r²SCAN": 0.142, "PBEsol": 0.14, "LAK": 0.146}, "this_boundary's_over_that": {"r²SCAN": 8.7, "PBEsol": 8.0, "LAK": 9.5}}, "the_boundary": {"about": "In r²SCAN, for the clean boundary in the periodic bicrystal. A bond joins atoms within 3.99 Å. An atom is disturbed if its neighbours lie, as a root mean square, over a tenth of the shortest bond from their places in either grain. The grains are distorted even in their middles, so the bicrystal's two boundaries interact. ", "lattice_constants_A": [3.305, 3.305, 3.305], "energy_J_m2": 1.08, "excess_volume_A3_per_A2": 0.15, "repeat's_area_A2": 69.5, "the_boundary's_plane_is": "no mirror or glide plane", "disturbed_atoms_per_nm2": 41.7, "net_bonds_missing_per_nm2": 5.8, "shortest_distances_A": {"bicrystal": {"Ta–Ta": 2.7}, "bulk": {"Ta–Ta": 2.86}}}, "its_electrons": {"method": "r²SCAN", "percent_reflected_at_0.15_eV_below_the_Fermi_level_at_it_and_0.15_eV_above": [69, 68, 68], "least_and_most_Bader_charge_e": {"between_the_crystals": {"Ta": [-0.22, 0.35]}, "in_the_lower_crystal": {"Ta": 0.0}}}, "structure": {"repeat_in_the_plane_A": [[7.0106, 4.9572, 0.0], [-7.0106, 4.9572, 0.0]], "lower_crystal": {"fills_the_heights_below_A": 3.518, "vectors_A": [[-2.3369, -1.6524, 0.0], [2.3369, -1.6524, 0.0], [0.0, 1.6524, 2.3369]], "atoms_A": [["Ta", -3.505, 2.479, 7.023]]}, "atoms_between_A": [["Ta", 3.505, 5.785, 4.698], ["Ta", 5.843, 4.129, 4.682], ["Ta", 1.165, 7.439, 4.683], ["Ta", 1.169, 4.122, 4.692], ["Ta", 3.509, 2.484, 4.684], ["Ta", -1.168, 5.78, 4.702], ["Ta", -1.168, 2.487, 4.69], ["Ta", 1.169, 0.83, 4.702], ["Ta", -3.507, 4.123, 4.69], ["Ta", 1.162, 5.783, 7.004], ["Ta", -3.503, 5.783, 6.999], ["Ta", -1.165, 0.827, 7.002], ["Ta", -1.168, 7.44, 7.03], ["Ta", -3.498, 2.475, 7.035], ["Ta", 1.159, 2.477, 7.046], ["Ta", -5.843, 4.13, 7.027], ["Ta", 3.505, 4.131, 7.024], ["Ta", -1.167, 4.126, 7.051], ["Ta", 3.501, 5.773, 9.313], ["Ta", 5.848, 4.168, 9.353], ["Ta", -5.834, 5.771, 9.34], ["Ta", -1.172, 5.773, 9.349], ["Ta", 1.162, 7.398, 9.35], ["Ta", -3.5, 7.394, 9.349], ["Ta", -3.513, 4.169, 9.366], ["Ta", 1.176, 4.161, 9.385], ["Ta", -1.166, 2.449, 9.397], ["Ta", 3.343, 4.132, 11.54], ["Ta", -1.19, 7.433, 11.565], ["Ta", -3.352, 2.424, 11.574], ["Ta", -5.697, 4.089, 11.569], ["Ta", 1.072, 2.431, 11.621], ["Ta", -1.157, 4.163, 11.683], ["Ta", -3.532, 5.854, 11.959], ["Ta", 1.209, 5.958, 12.073], ["Ta", 5.835, 5.373, 12.224], ["Ta", 4.364, 3.131, 13.917], ["Ta", 0.16, 8.133, 13.938], ["Ta", 1.181, 0.857, 13.951], ["Ta", 3.475, 5.787, 13.956], ["Ta", -1.181, 5.582, 13.981], ["Ta", -1.216, 2.639, 14.022], ["Ta", -3.898, 3.625, 14.122], ["Ta", 1.388, 3.712, 14.209], ["Ta", 5.807, 5.211, 15.403], ["Ta", 1.276, 6.218, 15.541], ["Ta", -3.651, 6.164, 15.579], ["Ta", -1.193, 4.126, 16.365], ["Ta", -5.774, 4.095, 16.385], ["Ta", 3.377, 4.087, 16.392], ["Ta", -1.193, 7.145, 16.639], ["Ta", 3.683, 6.955, 16.857], ["Ta", 0.944, 1.994, 16.864], ["Ta", 1.127, 4.694, 17.839], ["Ta", -3.515, 4.686, 17.86], ["Ta", 5.818, 4.658, 18.05], ["Ta", 1.135, 7.397, 18.598], ["Ta", -3.527, 7.398, 18.598], ["Ta", -1.191, 2.459, 18.661], ["Ta", -1.186, 5.275, 19.3], ["Ta", 3.428, 5.245, 19.359], ["Ta", -5.821, 5.244, 19.369], ["Ta", 1.132, 3.049, 20.143], ["Ta", -3.519, 3.048, 20.143], ["Ta", -1.195, 7.968, 20.193], ["Ta", 1.134, 5.781, 20.946], ["Ta", -1.196, 0.814, 20.95], ["Ta", -3.52, 5.783, 20.946], ["Ta", 1.156, 8.543, 21.705], ["Ta", 3.465, 3.587, 21.703], ["Ta", -1.192, 3.595, 21.708], ["Ta", -1.194, 6.349, 22.49], ["Ta", 1.144, 1.392, 22.492], ["Ta", 3.479, 6.35, 22.492], ["Ta", -3.531, 4.139, 23.286], ["Ta", 5.816, 4.139, 23.297], ["Ta", 1.143, 4.139, 23.286], ["Ta", 1.146, 6.898, 24.039], ["Ta", -3.534, 6.898, 24.039], ["Ta", -1.194, 1.938, 24.041]], "upper_crystal": {"fills_the_heights_above_A": 24.445, "vectors_A": [[4.6737, 0.0, 0.0], [2.3369, 4.9572, 0.0], [-2.3369, -2.2032, 0.779]], "atoms_A": [["Ta", -3.531, 5.799, 20.94]]}}, "notes_on_the_results": {"doubts": ["The bicrystal in which it was searched was distorted even in its grains' middles, so thicker grains may have another form."]}, "run_times": ["r²SCAN relaxation between two leads, in our DFT code (134 atoms): 38 s on one H100.", "r²SCAN transmission in our DFT code (191 atoms): 268 s on one H100.", "PBEsol transmission in our DFT code (191 atoms): 396 s on one H100.", "LAK transmission in our DFT code (191 atoms): 397 s on one H100.", "PBEsol+SOC transmission in our DFT code (191 atoms): 2,375 s on one H100."]}